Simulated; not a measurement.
{"fragment": "CH3C(CH2)CH2", "formula": "C4H7", "face": "θ-CuAl₂(001)", "about": "Part of a network of reactions for the thermal atomic layer deposition of CuAl2 on itself. The slab was cut from the crystal at rev-vdW-DF2's lattice (a = 6.044, c = 4.870 Å), and is 7.1 Å thick, with its lowest 55% of atoms held and Al outermost. In rev-vdW-DF2 it had the lowest surface energy of 29 endings of 9 low-index faces that aren't polar, each in its smallest cell, at chemical potentials midway between those of the film's equilibria with its two neighbouring solids. In rev-vdW-DF2's tests of this slab with Cl, CO and an adatom, a finer k-mesh than the energies' moved an energy of adsorption by up to 0.07 eV (5.8%), a wider cell (where the site was the same) by 0.02 eV (1.8%), and more held layers by 0.10 eV (8.0%), where the percentages are of those energies' mean size. The film is taken to be this form of the crystal, though it may grow in another, or be amorphous.", "method": "Plane-wave PAW DFT. rev-vdW-DF2 made the structures and vibrations, from starts that learned potentials proposed, and r²SCAN+rVV10, optB88-vdW and RPBE are single points on those structures. optB88-vdW is close kin to rev-vdW-DF2, so their agreement shows little, and RPBE has no dispersion, so it binds large fragments too weakly. A star marks what is adsorbed. Each fragment is alone in its cell on a clean face, where a film that grows is crowded and rough. Energies are electronic, with no zero-point energy unless they say so. The slab is Al64Cu24, with its lowest 48 atoms held, in a cell of 1.46 nm² by 25 Å, with a dipole correction. Its k-mesh is 3×3 for structures and 3×3 for energies, which are extrapolated from a Gaussian smearing of 0.2 eV. Each energy had a search for lower electronic states. rev-vdW-DF2's also tested for a magnet, and the other methods have spin only where it found one. Free molecules and solids were relaxed in rev-vdW-DF2 too, in cells and meshes of their own, and each method has one cutoff for them and the slab. Atoms count as bonded within 1.22 times the sum of their covalent radii plus 0.1 Å, and hollows of different stacking aren't told apart. Wavenumbers are with the slab held still, so by the reduced mass the stretch of a bond to one of its atoms is too low, by up to about half where that atom is much the lighter.", "search": "The learned potential PET-MAD relaxed 112 starts, which were made by docking it at random sites. It then tried 64 changes to the lowest. Another learned potential relaxed 144 more starts. DFT relaxed 4 of the proposed structures.", "known_errors": ["Against 9 binding energies of H, O and small molecules on Ru, Rh and Ir, derived from measurements, the mean absolute error was 0.33 eV (29% of the mean size) in rev-vdW-DF2, 0.49 (43%) in r²SCAN+rVV10, 0.33 (29%) in optB88-vdW and 0.29 (25%) in RPBE. In rev-vdW-DF2, all of them were too strong. RPBE's error is mostly that of NH₃ and two alkanes, which it binds too weakly or not at all. In rev-vdW-DF2, 7 differences between them of over 0.2 eV (0.61 on average) were 25% off, and 100% had the right sign. So rev-vdW-DF2 missed our pass mark (0.2 eV and 25%, with differences under 50% off and 85% right in sign). Trends between faces are barely tested. No measured case had a halogen, a precursor or a large ligand, or was on Mo or a compound.", "A random 75 early fragments were searched again, about three times as hard and from another seed. In rev-vdW-DF2 that found a state over 0.1 eV lower (3% of a mean formation energy) in 6 of them, by at most 0.8 eV. The larger ones among them had had about 50 to 65 starts on PET-MAD, where later ones have 112."], "first_starts_that_became_something_else_on_PET-MAD": {"cyclo[C(CH3)CH2CH2]*": 1}, "formation_energy_eV": {"reaction": "4 CH4(g) → CH3C(CH2)CH2* + 4.5 H2(g)", "rev-vdW-DF2": 2.57, "r²SCAN+rVV10": 2.91, "optB88-vdW": 2.44, "RPBE": 3.79, "range": "1.35 eV, 46% of their mean size (0.47 eV without RPBE)", "signs": "agree"}, "in_rev-vdW-DF2": {"bonded": "C to 1 Al (×3)", "bonds_to_the_slab_Å": {"C1–Al(s)": [2.01], "C4–Al(s)": [2.06], "C5–Al(s)": [2.0]}, "own_bonds_Å": {"C1–C4": 1.53, "C4–C5": 1.54, "C4–C8": 1.54}, "bader_charge_e": -1.98, "bader_charges_e": {"C1": -0.65, "C4": -0.54, "C5": -0.66, "C8": 0.02}, "work_function_eV": {"clean": 4.06, "with_it": 4.14}, "largest_move_of_a_slab_atom_Å": 0.5, "poses_and_their_eV_above_it_on_the_structures_mesh": [["C to 1 Al (×3)", 0.0], ["C to 1 Al (×2)", 0.05], ["C to 1 Al (×3)", 0.12]], "structure_Å": "C1 0.00 0.00 2.11; H2 0.36 -0.70 2.90; H3 -1.01 0.33 2.42; C4 0.95 1.20 2.01; C5 2.39 0.69 1.95; H6 2.57 0.00 2.80; H7 3.11 1.52 2.08; C8 0.77 2.17 3.18; H9 1.44 3.05 3.10; H10 1.02 1.66 4.13; H11 -0.27 2.54 3.26; Al(s) -0.30 -0.97 0.38; Al(s) 0.47 2.16 0.25; Al(s) 2.92 -0.22 0.25"}, "run_times": ["a search for a fragment's poses with the learned potential PET-MAD (99 atoms): 400 s on 16 vCPUs (AMD EPYC).", "relaxations with a learned potential, and not DFT (99 atoms): 21 s on one shared H100.", "rev-vdW-DF2 relaxation of a slab, 5 runs (88 to 99 atoms): 45 to 576 s each on 16 vCPUs (AMD EPYC).", "rev-vdW-DF2 single point on a slab, with a search for lower electronic states, 4 runs (88 to 99 atoms): 29 to 393 s each on 16 vCPUs (AMD EPYC, Intel Xeon).", "r²SCAN+rVV10 single point on a slab, with a search for lower electronic states, 2 runs (88 to 99 atoms): 112 to 173 s each on 16 vCPUs (AMD EPYC).", "optB88-vdW single point on a slab, with a search for lower electronic states, 2 runs (88 to 99 atoms): 32 to 54 s each on 16 vCPUs (AMD EPYC).", "RPBE single point on a slab, with a search for lower electronic states, 2 runs (88 to 99 atoms): 34 to 37 s each on 16 vCPUs (AMD EPYC).", "rev-vdW-DF2 force constants of an adsorbate by finite differences in the DFT code, 2 runs (99 atoms): 672 to 1,171 s each on 16 vCPUs (AMD EPYC)."]}